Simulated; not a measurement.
{"formula": "Yb2RhOsO6", "space_group": "C2/m", "property": "magnetic ordering temperature, exchange couplings and magnons", "method": {"name": "r²SCAN linear response, with a classical Monte Carlo", "program": "The DFT code and UppASD 6.0.2", "known_error": "Our tests had too few crystals with such spins to give its error, but a weak ferromagnet's temperature can be over ten times too high."}, "notes": ["These values belong to the calculated collinear order, which may well not be the real one, and another order would have others.", "The spins are turned slightly, with all the electrons free to relax, and the energy is mapped on E = −Σ J e·e over pairs of unit vectors, so a positive J favours parallel spins.", "The response is on a k-mesh of 729 points, with 112 empty bands and a smearing of 0.1 eV.", "The Curie–Weiss temperature is much rougher than an ordering temperature, and can have the wrong sign where couplings compete.", "The remaining notes are on the crystal's structure and ground state.", "r²SCAN binds trivalent Yb too weakly, by about 0.6 eV for each Yb atom beyond its usual error, and divalent YbCl₂ by 0.4, in our tests against measurement. It also puts Yb's filled 4f levels too high, which narrows the gap of a compound of divalent Yb or closes it.", "The magnetic orders were compared without spin–orbit coupling, which is strong on Os, and can change which is lowest.", "r²SCAN can give a metal moments that are too large, or that the real one lacks, and can choose the wrong order."], "caution": "Some of these results are doubtful; see the notes after them.", "structure": {"cell": {"a": 9.522, "b": 5.406, "c": 5.506, "beta": 124.41}, "sites": [["Yb", "4i", 0.2502, 0, 0.7245], ["Rh", "2a", 0, 0, 0], ["Os", "2d", 0, 0.5, 0.5], ["O", "4i", 0.2564, 0, 0.1348], ["O", "8j", 0.0732, 0.2489, 0.3308]], "relaxed_in": "r²SCAN", "starting_structure": "a calculated one from the Alexandria database"}, "values": {"curie_temperature_K": null}, "ground_state": {"method": "r²SCAN", "program": "dft", "energy_above_hull_meV_per_atom": 146, "magnetic_order": "ferromagnetic"}, "notes_on_the_results": {"notes": ["Because of the f moments of Yb, none of the figures below is given as a value.", "An oxide or a halide without a gap is often a false metal, whose couplings can be far from the real crystal's.", "In this calculation it is a metal. Its spins are Yb 0.57 and Os 1.84 μB, with what they induce around them. Spin–orbit coupling is left out, and the functional describes the f moments of Yb badly, so what follows may be far from the truth.", "The chief couplings in meV, each with the first atom's number of such neighbours: Yb–Os +4.28 (1 at 3.24 Å), +6.08 (2 at 3.34 Å), +1.14 (1 at 3.52 Å); Yb–Yb +0.06 (2 at 3.66 Å), +0.26 (1 at 3.94 Å), −0.04 (1 at 3.94 Å), +0.06 (2 at 4.07 Å); Os–Os +2.02 (2 at 5.41 Å), +1.23 (4 at 5.47 Å), +1.20 (4 at 7.72 Å).", "All of one atom's couplings add up to: Yb +18.7, Os +50.3 meV. The model fades them out between 7 and 14 Å, and each sum is of the faded ones, though the chief couplings are given whole.", "In the model this order is stable against every small turn, so no spiral, canting or other order lies lower.", "In a classical Monte Carlo (UppASD) it orders at 95 K, against 131 K in mean field. Pairs with the small moments of Yb carry 83% of the couplings. Such moments change their size as they turn, which the model leaves out, so the temperatures are rough. The Curie–Weiss temperature is +119 K.", "Magnons, by UppASD's linear spin-wave theory without anisotropy: their band is 103 meV wide, and the stiffness D of ħω = Dq² is 147 meV Å², the geometric mean of three principal values that run from 78 to 240. That is an exchange stiffness A of 1.5 pJ/m. The higher magnons would be broadened by the electrons' spin flips.", "The remaining notes are on the crystal's structure and ground state.", "With an open 4f shell on Yb, the crystal may really have a gap: in our tests r²SCAN left none in NaYbS₂, to which HSE06 gave 2.2 eV."]}, "run_times": {"this_property": ["r²SCAN single point (10 atoms, 5×5×5 k-mesh, spin-polarised, light settings): 16 s on 4 vCPUs (Intel Xeon).", "r²SCAN single point with exchange couplings (10 atoms, 9×9×9 k-mesh, spin-polarised): 94 min on 16 vCPUs (Intel Xeon).", "UppASD, classical Heisenberg Monte Carlo temperature scan with the model's ground state and spin waves (3 spins and 427 couplings per cell, supercells of some thousands of spins): 27 s on 16 vCPUs (AMD EPYC).", "Together these used 25 vCPU-hours."]}}